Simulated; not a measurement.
{"formula": "Sr2Ti2O5", "space_group": "Pbam", "property": "Bader charges", "method": {"name": "r²SCAN+U (U = 1.4 eV on Ti), with Bader's analysis of the density", "program": "our DFT code", "known_error": "In our tests on over 100 crystals, our DFT code's and VASP's mean charges of an element differed by 0.01 e in the median, and by about 0.3 e at most, in perchlorates, where our DFT code's match a calculation with all the electrons."}, "notes": ["A Bader charge is not an oxidation state: in a salt it's usually smaller, and in an alloy it also counts how the atoms share the space.", "Our own script averages the atoms' charges, and gives any maximum of the density on a bond between two like atoms of a non-metal or metalloid to those atoms.", "Electrons between the atoms, as in an electride, count as an atom's unless the density has a maximum there.", "The remaining notes are on the crystal's structure and ground state.", "r²SCAN+U can choose the wrong magnetic order, or give one to a crystal that really has none.", "A U can give moments to a compound with one d electron that really has none, as it does the metal SrVO₃, and VO₂, whose ions really pair."], "caution": "The crystal's structure or ground state is in some doubt; see the notes after the results.", "values": {"mean_charges_e": {"Sr": 1.58, "Ti": 1.91, "O": -1.4}, "mean_basin_volumes_Å3": {"Sr": 16.0, "Ti": 10.3, "O": 13.3}}, "structure": {"cell": {"a": 5.559, "b": 11.06, "c": 3.873}, "sites": [["Sr", "4g", 0.2227, 0.1302, 0], ["Ti", "4h", 0.2352, 0.377, 0.5], ["O", "2b", 0, 0, 0.5], ["O", "4g", 0.202, 0.3939, 0], ["O", "4h", 0.0411, 0.742, 0.5]], "relaxed_in": "r²SCAN+U (U = 1.4 eV on Ti)", "starting_structure": "a calculated one from the Open Quantum Materials Database"}, "ground_state": {"method": "r²SCAN+U", "program": "our DFT code", "energy_above_hull_meV_per_atom": 71, "magnetic_order": "antiferromagnetic"}, "notes_on_the_results": {"notes": ["The remaining notes are on the crystal's structure and ground state.", "Another structure of this formula, one from the Materials Project in space group Cm, lies 8 meV per atom below the crystal.", "The lowest calculated mixture of competing phases rests on the fitted energy of Ti, with which that metal's compounds are usually off by 0.1 eV for each of its atoms, and seldom by over 0.3. Alloys and other metal-rich compounds of Ti are left out in r²SCAN+U, and one of them might lower the mixture.", "The crystal comes out as a metal with its U, which suits insulators: a U favours moments, and an order of charges or orbitals that would open a gap can be missed."]}, "run_times": {"this_property": ["Our DFT code, r²SCAN+U single point with Bader charges (36 atoms, 210 k-points, spin-polarised): 2.0 min on 16 vCPUs (AMD EPYC)."]}}